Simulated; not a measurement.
{"title": "A matched pair for the selective deposition of Ru: RuO₄, with Et₂S as the inhibitor, on Cu(111) and on SiOCH", "precursor": "RuO₄ [ruthenium tetroxide]", "inhibitor": "Et₂S [diethyl sulfide]", "co-reactant": "H₂ [hydrogen]", "series": ["Selective deposition: RuO₄ [ruthenium tetroxide], after each inhibitor, on two surfaces. The first is bare Cu(111), and the second is methylated amorphous SiO₂ (a model of SiOCH), with 2.8 Si–CH₃ and 1.4 OH per nm²"], "method": "Plane-wave PAW DFT, on periodic slabs. Learned potentials quenched any glass and proposed the poses and paths, and r²SCAN+rVV10 refined the lowest, so it gives the structures, bond lengths and charges. The other functionals' energies are single points on those structures, with hybrids only where the slab has a gap. A lower pose or path may exist, and only a few sorts of first reaction were searched. On a layer those were up to three sorts at what is left of the surface, and one attack on the inhibitor.", "known_errors": "Such calculations failed our test of whether they predict a measured selectivity. A kinetic rule, which we fixed beforehand, turned their energies into a call of growth on one surface, on the other, or with no selectivity. It was right for 22 of 50 published cases (44%), where always saying “no selectivity” is right for 25. Of the 25 selective cases it got 6 and had 3 backwards, and it called 9 of the other 25 selective. Where all the functionals agreed it was right for 19 of 38. On 24 further cases it got 11, as does that same guess. This tests the slabs, the energies and that rule together, and says nothing of any one energy's accuracy. The simpler comparisons of rates that are given here weren't tested themselves, and neither they nor the methods' agreement should be read as a forecast of whether or where a film grows. Each surface is one small, ideal patch, which is taken to stay as it is. A rate is that of the most reactive site that was found, however scarce, so a face with few such sites can seem as reactive as one with many. Steps, grain boundaries, dirt, later reactions, the precursor's decomposition in the gas and the growth of nuclei are left out, so a ratio of first steps' rates isn't a film's selectivity. This method's transition states missed our check against measurements: r²SCAN+rVV10 put 18 of 19, mostly of small molecules on silicon and metals, lower against the gas than experiments do, and was off by 0.38 eV on average (76% of their mean size, or 3.7 decades in a rate at 250 °C), and rev-vdW-DF2 by 0.30 eV (59%). A second check judged r²SCAN+rVV10's mean errors by pass marks that we fixed beforehand. Its measurements are mostly of small molecules, and its desorptions mostly of weakly bound ones, near 200 K. The 55 free-energy barriers to desorption from metals were 22% off, mostly too high, which passes, but is no better than guessing one value for all (rev-vdW-DF2 was 30% off, mostly too low, and misses). Without Au and Ag r²SCAN+rVV10's error is 32%, which would miss. The 31 on bare oxides and graphite were 18% off, which passes (rev-vdW-DF2 was 29% off, and misses). The 20 prefactors of desorption were 1.5 decades off, mostly too high, which only just passes, but is no better than guessing one value for all. The 16 free-energy barriers to a first reaction on metals were 26% off, mostly too low, which misses (rev-vdW-DF2 was 26% off, mostly too low, and misses). The 14 free-energy barriers to a layer's decomposition on metals were 51% off, mostly too high, which misses, and is no better than guessing one value for all (rev-vdW-DF2 was 50% off, and misses). The worst was four times too high, in a perfect layer that left its fragments no free site, and 3 more layers gave no value. The 10 chances that a precursor reacts at a collision were 4.2 decades off, too high in 8, which misses, and is no better than guessing one value for all (rev-vdW-DF2 was 4.0 decades off, too high in 8, and misses). About half of those references are our estimates from the dose that saturates a face, whereas the calculation is for its best site. The 12 chances that H₂ or CH₄ reacts at a collision with a metal were 1.6 decades off, too high in 12, which passes (rev-vdW-DF2 was 1.0 decades off, too high in 10, and passes). The 43 full layers' densities were 27% off, which misses. On metals the outcome was right for 42 of 43 molecules that react on heating, and 18 of 27 that leave whole, which misses. Another 5 of its slowest cases hadn't ended. No rate was checked for a precursor of Mo, Ru or Hf, on a native oxide, or for any precursor on a layer. The SiOCH slab may not be in its lowest form. ", "definitions": "Energies are electronic ones, in eV, with no zero-point term. A binding energy, a top and a reaction energy count from the surface and the molecule apart, and are negative where they lie lower. A reaction's top is its highest saddle, or what stands in for one, and its products may lie higher still. Its barrier is that top above the whole molecule's bound state, as it's given. No barrier was searched between that state and the gas or a path's start, so the desorption barrier is taken as the binding's size. A reaction's values are those of the site where its path was followed, and its product may lie lower at another. A table of the fastest reaction's rates takes each method's own fastest at each temperature. But on a layer each reaction's way in from the gas was followed too, and gives the top where it's the harder step. A layer's loss counts from the intact layer, with any co-reactant apart. It's that of one of the better-held molecules, so a weaker one may go sooner, and the last ones later. A method that has no value for it is given r²SCAN+rVV10's in the fates. Those and the uptakes are a freshly dosed layer's, before any co-reactant. A star marks what is bound to the surface, and ·H a molecule or ligand that has taken up a hydrogen.", "rates": {"about": "Rates are by transition-state theory, from each named method's energies on r²SCAN+rVV10's structures, with a value for each temperature. The spread is the range of the methods' logarithms. rev-vdW-DF2 and optB88-vdW are close kin, so their agreement shows little. Gases are ideal, with their translation, rigid rotation, symmetry number and spin. Calculated vibrations are r²SCAN+rVV10's harmonic ones, of the whole molecule and of the surface's light atoms that it engages. A small imaginary one counts as real, and any under 50 cm⁻¹ is raised to that. Vibrations from the clean face are r²SCAN+rVV10's harmonic ones for the same sort of state without the inhibitor, so they leave out any entropy that crowding takes. Estimated vibrations come from a rule of ours, which turns a gas's rigid motions into soft vibrations and is fitted to calculated ones, so their prefactors are only typical ones. On 919 calculated states, most of them outside that fit, it misses the free energy's thermal part by 12% on average (about 13-fold in a rate at 280 °C), and by far more with bulky ligands, so it's shifted to match a like calculated state where there is one. Every site is taken to cover 0.2 nm², to match the calculated one, to ignore its neighbours and to trap each molecule that strikes it while it's empty. Desorption follows from that by detailed balance. “At once” marks a constant over kT/h, about 10¹³ s⁻¹, where this theory fails and no spread is given. A reaction's rate is how fast an unreacted site is converted for good, if that were its only reaction. A product can fall back until its by-product leaves, or until a further step uses it up, which is assumed to take a second. Only the time that a site spends unreacted is counted, so a rate can exceed that step's. A layer's group that leaves as a molecule counts as lost only once it's in the gas. An H atom that splits off an arriving molecule on a metal is assumed not to return. The rate includes the wait for a molecule, so it can't exceed the collisions, and methods that all reach that limit may still differ on the barrier. Tunnelling, other conformers and a weakly bound molecule's free gliding are left out, so the spread isn't the whole error. These are single steps on an ideal face, and not rates of growth.", "celsius": [150, 250, 350], "pressures_Pa": {"precursor": 10, "inhibitor": 100, "co-reactant": 100}}, "surfaces": {"Cu(111)": {"is": "bare Cu(111)", "work_function_eV": {"r²SCAN+rVV10": 4.93}}, "SiOCH": {"is": "methylated amorphous SiO₂ (a model of SiOCH), with 2.8 Si–CH₃ and 1.4 OH per nm²", "note": "This is one patch of 1.5 nm² of one glass, whose sites differ from each other and from other patches'. It has strained small rings, and hollows about 5 Å deep. Its methyls are all on top, where a real low-k film also has them inside, and often pores.", "slab's_band_edges_from_the_vacuum_eV": {"r²SCAN+rVV10": {"highest_filled": -7.73, "lowest_empty": -1.43}, "HSE06-D3(BJ)": {"highest_filled": -8.57, "lowest_empty": -1.24}}}}, "precursor_on_the_clean_surfaces": {"Cu(111)": {"cell": "0.88 nm², 64 atoms before the gas, 4×4 k-points and 540 eV", "whole_molecule": {"held_by": "9 bonds between its O and the face's Cu and 1 bond between its Ru and the face's Cu", "shortest_distances_Å": {"its O to the face's Cu": 1.97, "its Ru to the face's Cu": 2.66}, "its_most_stretched_bond": "Ru–O, by 14%", "bader_charge_of_the_bound_molecule_e": -1.94, "binding_energy_eV": {"r²SCAN+rVV10": -3.62, "rev-vdW-DF2": -2.58, "optB88-vdW": -2.7, "spread": "1.04 eV (29%)"}, "vibrations": "calculated", "desorption": {"log10_prefactor_per_second_at_250_C": 16.9, "log10_rate_constant_per_second": {"r²SCAN+rVV10": [-25.5, -17.4, -11.9], "rev-vdW-DF2": [-13.1, -7.3, -3.5], "optB88-vdW": [-14.5, -8.4, -4.4], "spread": [12.4, 10.1, 8.4]}}}, "fastest_reaction_by_r²SCAN+rVV10_at_250_C": {"equation": "RuO₄ → RuO₃* + O*", "doubts": ["Some of these results are doubtful; see the notes after them."], "sort": "scission of its Ru–O bond", "lengths_at_its_top_Å": {"Ru–O, parting": 2.71}, "bader_charge_of_the_gas's_atoms_at_its_end_e": -2.28, "reaction_energy_eV": {"r²SCAN+rVV10": -3.31, "rev-vdW-DF2": -2.19, "optB88-vdW": -2.28, "spread": "1.12 eV (34%)"}, "vibrations": "calculated", "log10_prefactor_per_second_at_250_C": 13.0, "notes_on_the_results": {"doubts": ["By r²SCAN+rVV10 at 250 °C its product mostly falls back, so its rate rests on the assumed further step, and would be higher if that is quicker, as when its parts move apart on the metal or one of them desorbs.", "One of its bonds parts where no saddle was located, so its saddle is that of another stage.", "Its reaction energy is that of a lower form of the product, to which no way was calculated."]}}}, "SiOCH": {"cell": "1.45 nm², 109 atoms before the gas, 1×1 k-points and 540 eV", "doubts": ["Some of these results are doubtful; see the notes after them."], "whole_molecule": {"held_by": "1 hydrogen bond between its O and the face's H", "shortest_distances_Å": {"its O to the face's H": 2.04}, "bader_charge_of_the_bound_molecule_e": -0.03, "binding_energy_eV": {"r²SCAN+rVV10": -0.6, "rev-vdW-DF2": -0.48, "optB88-vdW": -0.69, "HSE06-D3(BJ)": -0.7, "ωB97M-V": -0.58, "spread": "0.22 eV (37%)"}, "vibrations": "calculated", "desorption": {"log10_prefactor_per_second_at_250_C": 15.4, "log10_rate_constant_per_second": {"r²SCAN+rVV10": [9.5, 10.7, 11.4], "rev-vdW-DF2": [11.0, 11.9, 12.5], "optB88-vdW": [8.5, 9.8, 10.7], "HSE06-D3(BJ)": [8.4, 9.8, 10.6], "ωB97M-V": [9.8, 10.9, 11.6], "spread": [2.6, 2.1, 1.9]}}}, "fastest_reaction_by_r²SCAN+rVV10_at_250_C": {"equation": "C–H* + RuO₄ → C–(RuO₄·H)*", "doubts": ["Some of these results are doubtful; see the notes after them."], "sort": "addition of the face's C–H to two of its oxo ligands", "lengths_at_its_top_Å": {"C–H, parting": 1.49, "H–O, forming": 1.12, "O–C, forming": 2.27}, "bader_charge_of_the_gas's_atoms_at_its_end_e": -1.21, "reaction_energy_eV": {"r²SCAN+rVV10": -1.36, "rev-vdW-DF2": -1.07, "optB88-vdW": -1.23, "HSE06-D3(BJ)": -2.16, "ωB97M-V": -2.54, "spread": "1.47 eV (108%)"}, "vibrations": "calculated", "log10_prefactor_per_second_at_250_C": 11.5, "notes_on_the_results": {"doubts": ["Its reaction energy is that of a lower form of the product, to which no way was calculated."]}}, "other_reactions": [{"equation": "O–H* + RuO₄ → O–RuO₃(OH)*", "r²SCAN+rVV10": {"reaction_energy_eV": 0.54}, "notes_on_the_results": {"doubts": ["At 250 °C its product mostly falls back."]}}], "notes_on_the_results": {"doubts": ["The search for poses also met a reacted state at about -1.7 eV in r²SCAN+rVV10, below the bound molecule and every product on the surface that is given. No path to it is given, so the molecule may be held more firmly than these values and rates suggest."]}}}, "inhibitor_on_the_clean_surfaces": {"Cu(111)": {"cell": "0.88 nm², 64 atoms before the gas, 4×4 k-points and 510 eV", "whole_molecule": {"held_by": "2 bonds between its S and the face's Cu", "shortest_distances_Å": {"its S to the face's Cu": 2.3}, "bader_charge_of_the_bound_molecule_e": 0.04, "binding_energy_eV": {"r²SCAN+rVV10": -1.26, "rev-vdW-DF2": -0.95, "optB88-vdW": -0.98, "spread": "0.31 eV (25%)"}, "vibrations": "calculated", "desorption": {"log10_prefactor_per_second_at_250_C": 16.6, "log10_rate_constant_per_second": {"r²SCAN+rVV10": [2.6, 5.3, 7.1], "rev-vdW-DF2": [6.3, 8.3, 9.6], "optB88-vdW": [6.0, 8.0, 9.4], "spread": [3.7, 3.0, 2.5]}}}, "fastest_reaction_by_r²SCAN+rVV10_at_250_C": {"equation": "Et₂S → C₄H₉S* + H*, by C–H scission", "doubts": ["Some of these results are doubtful; see the notes after them."], "sort": "scission of one of its C–H bonds", "lengths_at_its_top_Å": {"C–H, parting": 1.67}, "bader_charge_of_the_gas's_atoms_at_its_end_e": -0.59, "reaction_energy_eV": {"r²SCAN+rVV10": -0.7, "rev-vdW-DF2": -0.23, "optB88-vdW": -0.19, "spread": "0.51 eV (73%)"}, "vibrations": "calculated", "log10_prefactor_per_second_at_250_C": 12.8, "notes_on_the_results": {"doubts": ["By r²SCAN+rVV10 at 250 °C its H could return within a second, so its rate holds only if that H is carried off.", "Its reaction energy is that of a lower form of the product, to which no way was calculated."]}}, "other_reactions": [{"equation": "Et₂S → C₂H₅S* + C₂H₅*", "doubts": ["Some of these results are doubtful; see the notes after them."], "r²SCAN+rVV10": {"reaction_energy_eV": -1.25}, "notes_on_the_results": {"doubts": ["Its reaction energy is that of a lower form of the product, to which no way was calculated."]}}]}, "SiOCH": {"cell": "1.45 nm², 109 atoms before the gas, 1×1 k-points and 540 eV", "whole_molecule": {"held_by": "1 hydrogen bond between its S and the face's H", "shortest_distances_Å": {"its S to the face's H": 2.2}, "bader_charge_of_the_bound_molecule_e": 0.06, "binding_energy_eV": {"r²SCAN+rVV10": -0.73, "rev-vdW-DF2": -0.71, "optB88-vdW": -0.94, "HSE06-D3(BJ)": -0.81, "ωB97M-V": -0.75, "spread": "0.23 eV (32%)"}, "vibrations": "calculated", "desorption": {"log10_prefactor_per_second_at_250_C": 16.5, "log10_rate_constant_per_second": {"r²SCAN+rVV10": [9.1, 10.5, 11.5], "rev-vdW-DF2": [9.4, 10.7, 11.6], "optB88-vdW": [6.6, 8.5, 9.8], "HSE06-D3(BJ)": [8.2, 9.8, 10.9], "ωB97M-V": [8.9, 10.4, 11.3], "spread": [2.8, 2.2, 1.8]}}}, "reactions": "None was found, of the sorts that are searched."}}, "inhibitor_layers": {"Cu(111)": {"form": "a layer of C₄H₉S from Et₂S, held by S–Cu and C–Cu bonds (Et₂S → C₄H₉S* + ½ H₂)", "molecules_in_the_cell": 4, "molecules_per_nm2": 2.7, "height_Å": 4.4, "bonds_to_the_face": {"C–Cu": {"for_each_molecule": 1.0, "mean_Å": 2.01}, "S–Cu": {"for_each_molecule": 1.5, "mean_Å": 2.37}}, "share_of_the_face_hidden_from_above": 0.89, "widest_opening_from_above_Å": 1.5, "widest_opening_with_one_missing_Å": 5.0, "energy_of_adding_the_first_eV": {"r²SCAN+rVV10": -0.41, "rev-vdW-DF2": -0.05, "optB88-vdW": -0.04, "spread": "0.37 eV (90%)"}, "loss_by_heat": {"equation": "C₄H₉S* → C₄H₈S + H*", "doubts": ["Some of these results are doubtful; see the notes after them."], "reaction_energy_with_the_by_product_in_the_gas_eV": {"r²SCAN+rVV10": 1.43, "rev-vdW-DF2": 1.22, "optB88-vdW": 1.38, "spread": "0.21 eV (15%)"}, "vibrations": "calculated", "log10_rate_per_molecule_per_second": {"r²SCAN+rVV10": [1.0, 3.3, 5.0], "rev-vdW-DF2": [0.9, 3.3, 4.9], "optB88-vdW": [-0.4, 2.2, 4.0], "spread": [1.4, 1.1, 1.0]}, "notes_on_the_results": {"doubts": ["Its molecules also rest on the face by a fully bonded N, O or S. Scissions at that atom weren't searched, so the layer may go far sooner than this."]}}, "loss_by_H₂": {"equation": "C₄H₉S* + H₂ → Et₂S + H*", "reaction_energy_with_the_by_product_in_the_gas_eV": {"r²SCAN+rVV10": -0.13, "rev-vdW-DF2": -0.16, "optB88-vdW": 0.03, "spread": "0.19 eV (146%)"}, "vibrations": "calculated", "log10_rate_per_molecule_per_second": {"r²SCAN+rVV10": [-0.9, 0.1, 0.7], "rev-vdW-DF2": [-2.9, -1.6, -0.7], "optB88-vdW": [-4.2, -2.6, -1.5], "spread": [3.3, 2.7, 2.2]}, "notes_on_the_results": {"doubts": ["This is of H₂'s binding. No bound state of the whole molecule was found."]}}, "notes_on_the_results": {"doubts": ["At 200 °C, with the inhibitor at 100 Pa and what it gives off at 0.1 Pa, this layer's free energy is about 0.7 eV a cell above that of the clean face, by r²SCAN+rVV10 and a lone molecule's thermal terms. So it would fill only with more of the inhibitor, or less of that gas."]}}, "SiOCH": {"no_layer": "No layer was built, since by r²SCAN+rVV10 the whole molecule leaves within a second even at 100 °C, and no reaction that was found would leave a lasting product within an hour at 1 kPa and up to 400 °C."}}, "precursor_on_a_full_layer": {"Cu(111)": {"note": "These take the layer as given, though r²SCAN+rVV10 doesn't show it to stay at 150 or 250 or 350 °C.", "cell": "1.48 nm², with 164 atoms in the slab and its layer, 2×2 k-points and a cutoff of 540 eV", "doubts": ["Some of these results are doubtful; see the notes after them."], "not_searched": ["No further reaction was searched, since in the learned potential the precursor reacts freely with the face itself."], "whole_molecule": {"held_by": "bonding of its O to the face's Cu and bonding of its Ru to the face's Cu", "shortest_distances_Å": {"its O to the face's Cu": 1.97}, "height_of_its_Ru_above_the_undisturbed_layer's_highest_heavy_atom_Å": -1.3, "bader_charge_of_the_bound_molecule_e": -2.14, "binding_energy_eV": {"r²SCAN+rVV10": -3.73, "rev-vdW-DF2": -2.65, "optB88-vdW": -2.75, "spread": "1.08 eV (29%)"}, "vibrations": "estimated", "desorption": {"log10_prefactor_per_second_at_250_C": 17.0, "log10_rate_constant_per_second": {"r²SCAN+rVV10": [-27.2, -18.7, -13.0], "rev-vdW-DF2": [-14.4, -8.4, -4.3], "optB88-vdW": [-15.6, -9.4, -5.1], "spread": [12.8, 10.3, 8.7]}}}, "notes_on_the_results": {"doubts": ["The search moved inhibitors by up to 2.4 Å across the face, and the energies include that. No barrier to those moves was calculated, so the layer may block more than this shows."]}}}, "precursor_on_a_layer_with_one_molecule_missing": {"Cu(111)": {"note": "These take the layer as given, though r²SCAN+rVV10 doesn't show it to stay at 150 or 250 or 350 °C.", "cell": "1.48 nm², with 150 atoms in the slab and its layer, 2×2 k-points and a cutoff of 540 eV", "not_searched": ["No further reaction was searched, since in the learned potential the precursor reacts freely with the face itself."], "whole_molecule": {"held_by": "bonding of its O to the face's Cu and bonding of its Ru to the face's Cu", "shortest_distances_Å": {"its O to the face's Cu": 1.98}, "height_of_its_Ru_above_the_undisturbed_layer's_highest_heavy_atom_Å": -1.2, "bader_charge_of_the_bound_molecule_e": -2.12, "binding_energy_eV": {"r²SCAN+rVV10": -4.0, "rev-vdW-DF2": -2.95, "optB88-vdW": -3.11, "spread": "1.05 eV (26%)"}, "vibrations": "estimated", "desorption": {"log10_prefactor_per_second_at_250_C": 17.0, "log10_rate_constant_per_second": {"r²SCAN+rVV10": [-30.5, -21.4, -15.3], "rev-vdW-DF2": [-18.0, -11.3, -6.7], "optB88-vdW": [-19.9, -12.9, -8.1], "spread": [12.5, 10.1, 8.6]}}}, "fastest_reaction_by_r²SCAN+rVV10_at_250_C": {"equation": "RuO₄ → RuO₃* + O*", "doubts": ["Some of these results are doubtful; see the notes after them."], "sort": "scission of its Ru–O bond", "lengths_at_its_top_Å": {"Ru–O, parting": 2.55}, "reaction_energy_eV": {"r²SCAN+rVV10": -3.44, "rev-vdW-DF2": -2.42, "optB88-vdW": -2.57, "spread": "1.02 eV (30%)"}, "vibrations": "from the clean face and estimated", "log10_prefactor_per_second_at_250_C": 13.2, "notes_on_the_results": {"doubts": ["By r²SCAN+rVV10 at 250 °C its product mostly falls back, so its rate rests on the assumed further step, and would be higher if that is quicker, as when its parts move apart on the metal or one of them desorbs."]}}}}, "comparison": {"about": "These are calculated steps on ideal slabs, and no forecast of whether or where a film grows, even where the methods agree. A rule that we built on such steps called 22 of 50 published cases of selective deposition rightly (44%), where always saying “no selectivity” gets 25. What follows comes from the same states as the rates above. The precursor's uptake is how often an empty site gains it for at least a second. Where the bound molecule stays that long, every collision is assumed to count, less any that a calculated saddle before that state turns back. Otherwise it's the collisions times the chance of its likeliest reaction that leaves its central atom there. It has a range where a product can fall back or carry that atom off, or where the whole molecule, if it ignored its neighbours, would fill most sites but leaves within a second, as the further step that uses that state up takes a second or no time. Where r²SCAN+rVV10 has a by-product leave within that second, its calculated exit is the further step, and gives no range. By our own criterion the inhibitor stays where a lone molecule takes the layer's form within 100 s at 100 Pa, and then can't return to the gas within a second. A form that loses an H to a metal, or an acidic one to a bare metallic nitride's N or a metal's adsorbed O (whose hop to the metal is assumed), stays instead unless it's over 0.2 eV uphill in free energy, with that H adsorbed or gone as H₂ at 0.1 Pa, and always where we lack the H's energy. The layer is then taken to be complete, unless heat removes one of its molecules, or takes one over the top of a scission on a metal (other than a β hydrogen's), within a second, which may only thin it, and the precursor then has no rate. Nor has it where a form that wouldn't last crosses such a top, or loses one of two fragments other than H, sooner than it returns to the gas. Otherwise, where no form stays the surface is taken to be clean, though a few molecules may still break there, and where only another form does, whose layer wasn't calculated, the precursor has no rate. A layer is full by our own cut-off on what a further molecule gains, and a missing molecule's site is as it was before the inhibitor came. Further bonds, cross-links and reactions of a molecule's leftover ligands are left out, and only a few sorts of loss were searched. A form that has given off a by-product is assumed not to return, though on a hydroxylated oxide it might, by taking a neighbouring OH's proton.", "the_inhibitor's_fate": {"Cu(111)": {"note": "These leave out a possible way of decomposing, which wasn't searched.", "r²SCAN+rVV10": ["doesn't stay", "thins or decomposes", "doesn't stay"], "rev-vdW-DF2": ["doesn't stay", "doesn't stay", "doesn't stay"], "optB88-vdW": ["doesn't stay", "doesn't stay", "doesn't stay"]}, "SiOCH": {"r²SCAN+rVV10": ["doesn't stay", "doesn't stay", "doesn't stay"], "rev-vdW-DF2": ["doesn't stay", "doesn't stay", "doesn't stay"], "optB88-vdW": ["doesn't stay", "doesn't stay", "doesn't stay"], "HSE06-D3(BJ)": ["doesn't stay", "doesn't stay", "doesn't stay"], "ωB97M-V": ["doesn't stay", "doesn't stay", "doesn't stay"]}}, "log10_of_the_precursor's_uptake_on_Cu(111)_over_that_on_SiOCH": {"without the inhibitor": {"r²SCAN+rVV10": [13.2, 11.5, 10.2], "rev-vdW-DF2": [13.8, 11.9, 10.6], "optB88-vdW": [12.0, 10.5, 9.5], "spread": [1.8, 1.4, 1.1]}}, "at_250_C": {"the inhibitor": "By r²SCAN+rVV10, on Cu(111) the inhibitor thins or decomposes, and on SiOCH it doesn't stay. On Cu(111) the layer's form lasts only if the H that it loses is carried off. On Cu(111) heat removes a better-held molecule of the layer in about 10^-3 s (C₄H₉S* → C₄H₈S + H*, +1.4 eV). What that leaves can differ from the calculated gap. On Cu(111) H₂ removes a better-held molecule of the layer in about 10^0 s (C₄H₉S* + H₂ → Et₂S + H*, -0.1 eV). What that leaves can differ from the calculated gap. By rev-vdW-DF2 and optB88-vdW, on Cu(111) it doesn't stay.", "without the inhibitor": "By r²SCAN+rVV10, on Cu(111) the precursor binds by 3.6 eV and stays, and is assumed to be taken up at every collision, which is an upper limit, as any barrier on its way in is left out. On SiOCH the precursor is taken up by reacting (C–H* + RuO₄ → C–(RuO₄·H)*), at about 10^-7 s⁻¹. On SiOCH a reaction whose path wasn't found could be faster. Its calculated uptake is at least tenfold faster on Cu(111) by all 3 methods."}}, "run_times": {"about": "Measured hours of all the calculations that this pair draws on, most of which other records share. A card is a GPU.", "programs": ["dft", "dft", "PET-MAD-S 1.6.0", "simple-dftd3 1.7"], "r²SCAN+rVV10": {"core_hours": 1418.8}, "rev-vdW-DF2": {"core_hours": 141.12}, "optB88-vdW": {"core_hours": 148.22}, "HSE06-D3(BJ)": {"core_hours": 0.14, "card_hours": 0.06}, "ωB97M-V": {"core_hours": 0.34, "card_hours": 0.12}, "searches, and other runs": {"core_hours": 340.54, "card_hours": 0.11}}}